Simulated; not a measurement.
{"formula": "CuSeO3·2H2O", "space_group": "P2_12_12_1", "property": "magnetic ground state among collinear orders", "method": {"name": "r²SCAN", "program": "dft", "known_error": "On insulators without a U in our tests, it told rightly whether a magnet has a net moment or is an antiferromagnet in 124 of 135, missed measured ordered moments by 0.4 μB on average, and gave an order to 9 of 22 that really have none. Its competing phases and elements may have used any of our builds. Put on one zero, their energies agreed within 0.13 meV per atom in nine of ten, but about one magnetic run in fifty ended in another state."}, "notes": ["The moments are spins alone, and a site's is that within a sphere whose radius is about 0.4 of its atom's shortest bond.", "A label such as O1 counts that element's sites, in the structure's order."], "caution": "Some of these results are doubtful; see the notes after them.", "structure": {"cell": {"a": 6.606, "b": 7.365, "c": 9.174}, "sites": [["Cu", "4a", 0.2277, 0.0381, 0.4029], ["H", "4a", -0.0105, 0.9491, 0.1576], ["H", "4a", 0.0694, 0.6477, 0.3189], ["H", "4a", 0.1213, 0.3159, 0.5563], ["H", "4a", 0.1901, 0.6238, 0.9592], ["Se", "4a", 0.0224, 0.791, 0.6403], ["O", "4a", 0.002, 0.9793, 0.5315], ["O", "4a", 0.0191, 0.8915, 0.8096], ["O", "4a", 0.046, 0.064, 0.1901], ["O", "4a", 0.1884, 0.2959, 0.4603], ["O", "4a", 0.2228, 0.2177, 0.8618]], "relaxed_in": "r²SCAN", "starting_structure": "a measured one from the Crystallography Open Database"}, "values": {"magnetic_order": "antiferromagnetic", "kind_of_order_is_decided_in_this_method": true, "net_moment_μB_per_formula_unit": 0.0, "site_moments_μB": {"Cu": [0.69, -0.69], "O1": [0.05, -0.05], "O2": [0.06, -0.06], "O5": [0.05, -0.05]}, "list_of_orders": [{"order": "the ground state's order (spins opposed in none of the Cu–Cu pairs at 4.63 Å and all at 4.88 Å)", "energy_meV_per_magnetic_atom": -14.5}, {"order": "spins opposed in half of the Cu–Cu pairs at 4.63 Å and half at 4.88 Å", "energy_meV_per_magnetic_atom": -11.8}, {"order": "spins opposed in half of the Cu–Cu pairs at 4.63 Å and none at 4.88 Å", "energy_meV_per_magnetic_atom": -10.8}, {"order": "spins opposed in all of the Cu–Cu pairs at 4.63 Å and all at 4.88 Å", "energy_meV_per_magnetic_atom": -9.7}, {"order": "parallel spins", "energy_meV_per_magnetic_atom": 0}]}, "ground_state": {"method": "r²SCAN", "program": "dft", "energy_above_hull_meV_per_atom": 0}, "notes_on_the_results": {"notes": ["By their coarse meshes of k-points, the list's energies can be several meV off.", "Spins are parallel out to 4.63 Å, and opposed in all of the Cu–Cu pairs at 4.88 Å and in all at 5.52 Å. The spins form alternating (010) layers, 3.7 Å apart.", "This is the lowest state found from 13 collinear starts. The list's distances and energies, per Cu, are from rougher runs with fewer k-points, on the structure relaxed from parallel spins. With the full k-points, and relaxed only where that promised a gain, this state lies 14.5 meV per Cu below parallel spins. Relaxing this order promised next to no gain, so its structure is the one to which the parallel start relaxed. The list leaves out further states, from −9.2 up.", "Without a U, the gap in r²SCAN of a compound with moments on an open d shell can be several times too narrow."]}}